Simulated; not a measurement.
{"formula": "Zr3TiSb2", "space_group": "Immm", "property": "orbital make-up of the electronic states", "method": {"name": "r²SCAN, with Löwdin's projections of the states", "program": "our DFT code", "known_error": "In our tests on 61 crystals, our DFT code and VASP agreed within 0.05 eV on a centre and 1 point on a share nine times in ten, but another choice of orbitals often changes a share by 10 to 60% of itself, and typically moves a centre by 0.1 eV, or by 0.3 for an early metal's d and 0.7 for a metal's p."}, "notes": ["Our DFT code projects the states on free atoms' orbitals, made orthogonal by Löwdin's method, and our own script averages over energy, so counts and shares are approximate.", "A shell's centre is the mean energy of the middle 80% of its filled states, over all its element's atoms, and its marks are the means around their 10% and 90% points. Its count includes its share of the bonds, so a formally empty shell has one too.", "Energies are from the Fermi level, and states are counted down to −17 eV. A shell may have gaps between its marks, so its centre is a mean and needn't be a level. Weight in a distant band can pull a mark far out, and the centre too.", "Densities of states are of both spins, and are converged to about 5%, except beside narrow peaks and in dips. Those at the Fermi level are averaged over about 0.1 eV, so beside a steep edge they take in its tail.", "The rest of the states lies in shells that aren't named, such as most elements' outer s, or in no orbital, as between the atoms. Most metals' empty p shells aren't projected on, so their neighbours' counts and shares take in part of that weight.", "These states are calculated without spin–orbit coupling, which would split Sb 5p."], "caution": "The crystal's structure or ground state is in some doubt; see the notes after the results.", "values": {"filled_shells": {"Zr 4d": {"electrons_per_atom": 3.3, "centre_eV": -1.95, "lower_mark_eV": -5.5, "upper_mark_eV": -0.4}, "Ti 3d": {"electrons_per_atom": 2.9, "centre_eV": -1.46, "lower_mark_eV": -3.9, "upper_mark_eV": -0.5}, "Sb 5s": {"electrons_per_atom": 1.4, "centre_eV": -10.47, "lower_mark_eV": -11.1, "upper_mark_eV": -9.0}, "Sb 5p": {"electrons_per_atom": 3.7, "centre_eV": -3.86, "lower_mark_eV": -5.3, "upper_mark_eV": -2.5}}, "states_at_the_fermi_level_per_eV_per_atom": 0.35, "mean_states_per_eV_per_atom_in_ranges_from_the_fermi_level": {"−1.5 to 0 eV": 0.87, "−0.3 to 0 eV": 0.45, "0 to 0.3 eV": 0.52, "0 to 1.5 eV": 0.76}, "shares_at_the_fermi_level_percent": {"Zr 4d": 71, "Ti 3d": 18, "Sb 5p": 5, "the rest": 5}, "states_at_the_fermi_level_per_eV_per_atom_of_its_element": {"Zr 4d": 0.5, "Ti 3d": 0.38, "Sb 5s": 0.005, "Sb 5p": 0.054}}, "structure": {"cell": {"a": 3.953, "b": 4.213, "c": 15.644}, "sites": [["Zr", "2a", 0, 0, 0], ["Zr", "4j", 0.5, 0, 0.176], ["Ti", "2c", 0.5, 0.5, 0], ["Sb", "4j", 0.5, 0, 0.3645]], "relaxed_in": "r²SCAN", "starting_structure": "a calculated one from the Alexandria database"}, "ground_state": {"method": "r²SCAN", "program": "our DFT code", "energy_above_hull_meV_per_atom": 0, "magnetic_order": "antiferromagnetic"}, "notes_on_the_results": {"notes": ["Within 1.5 eV of the Fermi level the density of states, per eV and atom and averaged over about 0.1 eV, is highest (1.38) at −1.05 eV. It stays above half of that from −1.68 to −0.28 eV, which reaches beyond those 1.5 eV. Within 1.5 eV of the Fermi level it is lowest (0.35) at the Fermi level.", "The remaining notes are on the crystal's structure and ground state.", "Only some starts reach its moments, and DFT often gives such a metal moments that the real one lacks, so this one's may not be real."]}, "run_times": {"this_property": ["Our DFT code, r²SCAN single point with density of states (12 atoms, 405 k-points, 2,304-point k-mesh for the density of states, spin-polarised): 3.0 min on 16 vCPUs (AMD EPYC)."]}}